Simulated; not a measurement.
{"formula": "CrSnSe2", "space_group": "P2_1/m", "property": "magnetic ground state among collinear orders", "method": {"name": "r²SCAN+rVV10", "program": "dft", "known_error": "On metals of V to Ni other than oxides and halides in our tests, it told rightly whether a magnet has a net moment or is an antiferromagnet in 82 of 96, made strong magnets' net moments 14% too large on average, and gave moments to 13 of 22 that have no magnetic order. Its competing phases and elements may have used any of our builds. Put on one zero, their energies agreed within 0.13 meV per atom in nine of ten, but about one magnetic run in fifty ended in another state."}, "notes": ["The moments are spins alone, and a site's is that within a sphere whose radius is about 0.4 of its atom's shortest bond.", "A label such as Se1 counts that element's sites, in the structure's order.", "The values with spin–orbit coupling rest on a further run, with no atom moved and the spins started along c. All the others leave it out.", "Plain r²SCAN's moments in the antiferromagnetic metals that we tested were about right where the measured ones are large, but 1 to 2 μB too high where those are about 2 μB or less. Plain r²SCAN also gives moments, small or large, to many metals that have no magnetic order.", "Without a U, r²SCAN+rVV10 can turn an insulating sulfide or selenide with moments into a metal, as r²SCAN did GaV₄S₈ in our tests, though most such metals had no gap in HSE06 either."], "caution": "Some of these results are doubtful; see the notes after them.", "values": {"magnetic_order": "antiferromagnetic", "kind_of_order_is_decided_in_this_method": true, "net_moment_μB_per_formula_unit": 0.0, "site_moments_μB": {"Cr": [2.75, -2.75], "Se1": [0.08, -0.08]}, "with_spin_orbit": {"sizes_of_spin_moments_μB": {"Cr": 2.75}}, "without_it_on_the_same_k_points": {"sizes_of_spin_moments_μB": {"Cr": 2.75}}}, "structure": {"cell": {"a": 6.037, "b": 3.571, "c": 8.88, "beta": 102.88}, "sites": [["Cr", "2e", 0.2409, 0.25, 0.0016], ["Sn", "2e", 0.7416, 0.25, 0.4943], ["Se", "2e", 0.639, 0.25, 0.1594], ["Se", "2e", 0.856, 0.25, 0.8289]], "relaxed_in": "r²SCAN+rVV10", "starting_structure": "a calculated one from the Alexandria database"}, "ground_state": {"method": "r²SCAN+rVV10", "program": "dft", "energy_above_hull_meV_per_atom": 75}, "notes_on_the_results": {"notes": ["By their coarse meshes of k-points, the list's energies can be several meV off.", "The runs in the list of orders had another structure, spin state or filling of the orbitals than the ground state, so their energies don't measure the coupling of its spins.", "The crystal's relaxation began in space group P3m1 with 4 atoms in the primitive cell, and didn't keep that symmetry.", "Spins are opposed in all of the Cr–Cr pairs at 3.41 Å and in none at 3.57 Å. The spins form (1 0 −1) layers 2.6 to 2.8 Å apart, two up and two down.", "This is the lowest state found from 13 collinear starts. The list's distances and energies, per Cr, are from rougher runs with fewer k-points, on one structure from earlier in the search, far from the final one. With the two compared states relaxed and with the full k-points, this state lies 13.4 meV per Cr below parallel spins. The order that is lowest in the list ends 90 meV per Cr above this one. It seems to lack the change of structure that this one has. So that difference may be no coupling of the spins, and the pattern of the opposed spins is in doubt.", "This order ends lower than in the list, after a relaxation that strains the crystal by up to 13.2% and shifts atoms by up to 0.82 Å.", "Parallel spins gain 78 meV per Cr by a distortion that changes the crystal's symmetry, to which an opposed order led, and the comparison allows for that."]}}